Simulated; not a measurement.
{"formula": "C12H12F4O8Zn", "space_group": "P-1", "property": "effective masses", "method": {"name": "r²SCAN+rVV10 without spin–orbit coupling or phonons, as the bare bands' conductivity masses, averaged over each edge's carriers at 300 K", "program": "The DFT code and BoltzTraP2 26.3.1"}, "notes": ["A carrier's mass is the harmonic mean over directions.", "The distance to the next band is the least at one k-point, among the states within 0.1 eV of the edge.", "A density-of-states mass gives the effective density of states at 300 K, and can lie under the conductivity mass where a band isn't parabolic.", "Values are capped at 50 mₑ. A heavier mass is only rough, and the interpolation's noise can make it far too light.", "Coordinates of k are in the reciprocal axes of the conventional cell.", "The remaining notes are on the crystal's structure and ground state.", "The gap in r²SCAN+rVV10 is typically 20 to 30% too narrow, by our tests."], "caution": "Some of these results are doubtful; see the notes after them.", "values": {"electron_mass_mₑ": 4.1, "electron_masses_by_direction_mₑ": {"at 8° from a": 1.8, "at 12° from [111]": 7.3, "at 9° from [01−1]": 40}, "electron_density_of_states_mass_mₑ": 4.5, "effective_density_of_conduction_states_at_300_K_per_cm3": 2.4e+20, "conduction_bottom_at": "zone-boundary point k = (0.5, −0.5, 0)", "distance_to_the_next_conduction_band_eV": 1.62, "hole_mass_mₑ": 32, "hole_masses_by_direction_mₑ": {"at 3° from a": 13, "at 7° from [011]": "over 50", "at 3° from [01−1]": "over 50"}, "hole_density_of_states_mass_mₑ": 15, "effective_density_of_valence_states_at_300_K_per_cm3": 1.4e+21, "valence_top_at": "zone-boundary point k = (0.5, 0.5, −0.5)", "distance_to_the_next_valence_band_eV": 0.17}, "structure": {"cell": {"a": 4.99, "b": 8.788, "c": 9.176, "alpha": 116.73, "beta": 97.67, "gamma": 93.47}, "sites": [["Zn", "1a", 0, 0, 0], ["H", "2i", 0.0239, 0.2919, 0.7872], ["H", "2i", 0.1002, 0.0764, 0.6997], ["H", "2i", 0.0939, 0.2974, 0.043], ["H", "2i", 0.3904, 0.7977, 0.1329], ["H", "2i", 0.3979, 0.9267, 0.3489], ["H", "2i", 0.4829, 0.0779, 0.1873], ["C", "2i", 0.0056, 0.1718, 0.7955], ["C", "2i", 0.1961, 0.6723, 0.7674], ["C", "2i", 0.2906, 0.8941, 0.2245], ["C", "2i", 0.3505, 0.583, 0.6289], ["C", "2i", 0.3704, 0.6362, 0.5087], ["C", "2i", 0.4835, 0.4443, 0.6169], ["O", "2i", 0.0459, 0.5819, 0.8042], ["O", "2i", 0.1554, 0.197, 0.9521], ["O", "2i", 0.2333, 0.8362, 0.8364], ["O", "2i", 0.2976, 0.0452, 0.2013], ["F", "2i", 0.2401, 0.7651, 0.5091], ["F", "2i", 0.4839, 0.3909, 0.7318]], "relaxed_in": "r²SCAN+rVV10", "starting_structure": "a measured one from the Crystallography Open Database"}, "ground_state": {"method": "r²SCAN+rVV10", "program": "dft", "energy_above_hull_meV_per_atom": 269, "magnetic_order": "none"}, "notes_on_the_results": {"notes": ["Holes, whose edge lies at the zone-boundary point k = (0.5, 0.5, −0.5): 13.3 mₑ at 3° from a, 77 at 7° from [011] and 200 at 3° from [01−1], with a harmonic mean of 32.3. Their density-of-states mass, with all bands and valleys, is 14.8 mₑ. At the edge's own wavevector, the next band lies 0.52 eV lower. Among the states within 0.1 eV of the edge, that vertical distance falls to about 0.17 eV.", "The remaining notes are on the crystal's structure and ground state.", "Its volume ends 6% smaller than in the measured structure from which it began. The calculation leaves out thermal and zero-point expansion."], "on_the_method": {"known_error": "We have no test on bands as narrow as its electrons' and holes', whose masses depend strongly on the functional, and whose real carriers often hop as small polarons."}}, "run_times": {"this_property": ["r²SCAN+rVV10 single point with band energies, 5 runs (37 atoms, 36 k-points): from 8 s (bands at 1 k-point) to 25 s (bands at 320 k-points) on 16 vCPUs (AMD EPYC), summing to 90 s.", "BoltzTraP2, band interpolation and Boltzmann transport (37 atoms, 4 bands, 312 irreducible k-points): 3 s on 4 vCPUs (AMD EPYC).", "Together these used 24 vCPU-minutes."]}}